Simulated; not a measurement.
{"formula": "La2Ni3OsSi4", "space_group": "P-4m2", "property": "Bader charges", "method": {"name": "r²SCAN, with Bader's analysis of the density", "program": "our DFT code", "known_error": "In our tests on over 100 crystals, our DFT code's and VASP's mean charges of an element differed by 0.01 e in the median, and by about 0.3 e at most, in perchlorates, where our DFT code's match a calculation with all the electrons."}, "notes": ["Sites are numbered by element in the order of the structure's list, and are given only where an element's atoms differ by 0.05 e or more.", "A Bader charge is not an oxidation state: in a salt it's usually smaller, and in an alloy it also counts how the atoms share the space.", "Our own script averages the atoms' charges, and gives any maximum of the density on a bond between two like atoms of a non-metal or metalloid to those atoms.", "Electrons between the atoms, as in an electride, count as an atom's unless the density has a maximum there.", "The values leave out spin–orbit coupling."], "values": {"mean_charges_e": {"La": 1.53, "Ni": -0.62, "Os": -1.62, "Si": 0.11}, "charges_of_unlike_sites_e": {"Ni1": -0.3, "Ni2": -0.78, "Si1": -0.03, "Si2": -0.02, "Si3": 0.24}, "mean_basin_volumes_Å3": {"La": 19.6, "Ni": 14.5, "Os": 22.7, "Si": 14.7}}, "structure": {"cell": {"a": 4.066, "c": 9.924}, "sites": [["La", "2g", 0, 0.5, 0.2606], ["Ni", "1a", 0, 0, 0], ["Ni", "2g", 0, 0.5, 0.6198], ["Os", "1b", 0.5, 0.5, 0], ["Si", "1c", 0.5, 0.5, 0.5], ["Si", "1d", 0, 0, 0.5], ["Si", "2g", 0, 0.5, 0.8725]], "relaxed_in": "r²SCAN", "starting_structure": "a calculated one from the Alexandria database"}, "ground_state": {"method": "r²SCAN", "program": "our DFT code", "energy_above_hull_meV_per_atom": 0, "magnetic_order": "none"}, "run_times": {"this_property": ["Our DFT code, r²SCAN single point with Bader charges (10 atoms, 576 k-points): 65 s on 4 vCPUs (Intel Xeon)."]}}